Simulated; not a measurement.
{"formula": "RbV3O6(SeO3)2", "space_group": "P6_3", "property": "effective masses", "method": {"name": "r²SCAN without spin–orbit coupling or phonons, as the bare bands' conductivity masses, averaged over each edge's carriers at 300 K", "program": "The DFT code and BoltzTraP2 26.3.1"}, "notes": ["A carrier's mass is the harmonic mean over directions.", "The distance to the next band is the least at one k-point, among the states within 0.1 eV of the edge.", "Values are capped at 50 mₑ. A heavier mass is only rough, and the interpolation's noise can make it far too light.", "The remaining notes are on the crystal's structure and ground state.", "In a chromate or an alkali metal's vanadate, the gap in r²SCAN can be too wide, as four were by 15 to 23% in our tests."], "caution": "Some of these results are doubtful; see the notes after them.", "values": {"electron_mass_mₑ": 10, "electron_masses_by_direction_mₑ": {"in the ab plane": 7.7, "along c": 25}, "electron_density_of_states_mass_mₑ": 15, "effective_density_of_conduction_states_at_300_K_per_cm3": 1.5e+21, "conduction_bottom_at": "A", "distance_to_the_next_conduction_band_eV": 0.0, "hole_mass_mₑ": 4.8, "hole_masses_by_direction_mₑ": {"in the ab plane": 3.2, "along c": "over 50"}, "hole_density_of_states_mass_mₑ": 14, "effective_density_of_valence_states_at_300_K_per_cm3": 1.3e+21, "valence_top_at": "H", "distance_to_the_next_valence_band_eV": 0.0}, "structure": {"cell": {"a": 7.095, "c": 11.555}, "sites": [["Rb", "2b", "1/3", "2/3", 0.0123], ["V", "6c", 0.122, 0.3334, 0.6868], ["Se", "2a", 0, 0, 0.4075], ["Se", "2b", "1/3", "2/3", 0.4622], ["O", "6c", 0.0811, 0.5386, 0.7129], ["O", "6c", 0.1183, 0.8668, 0.8434], ["O", "6c", 0.1228, 0.8705, 0.1547], ["O", "6c", 0.199, 0.7832, 0.525]], "relaxed_in": "r²SCAN", "starting_structure": "a measured one from the Crystallography Open Database"}, "ground_state": {"method": "r²SCAN", "program": "dft", "energy_above_hull_meV_per_atom": 0, "magnetic_order": "none"}, "notes_on_the_results": {"notes": ["Two bands meet at the conduction bottom, to within 5 meV.", "Holes, whose edge lies at H: 3.20 mₑ in the ab plane and 1100 along c, with a harmonic mean of 4.79. Their density-of-states mass, with all bands and valleys, is 14.1 mₑ. Two bands meet at the edge, to within 5 meV."], "on_the_method": {"known_error": "We have no test on bands as narrow as its electrons' and holes', whose masses depend strongly on the functional, and whose real carriers often hop as small polarons."}}, "run_times": {"this_property": ["r²SCAN single point with band energies, 4 runs (36 atoms, 32 k-points): from 24 s (bands at 24 k-points) to 2.6 min (bands at 320 k-points) on 16 vCPUs (AMD EPYC), summing to 6.4 min.", "r²SCAN single point with band energies (36 atoms, 32 k-points, bands at 1 k-point): 32 s on 4 vCPUs (Intel Xeon).", "BoltzTraP2, band interpolation and Boltzmann transport (36 atoms, 15 bands, 126 irreducible k-points): 7 s on 4 vCPUs (AMD EPYC).", "Together these used 1.8 vCPU-hours."]}}